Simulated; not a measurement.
{"molecule": "AlMe2(GeH3)", "what": "The cross section and rate for the ionisation of (germyl)dimethylaluminium by electrons, with its polarisability, in the gas", "formula": "C2H9AlGe", "ligands": {"Me": "methyl", "GeH3": "germyl"}, "about": "Each species is calculated as one molecule in vacuum, in its lowest form found. Molecules are chosen to fill series, and some have never been made.", "series": ["The ions of MMe2(GeH3), in the gas", "The ions of AlMe2X, in the gas"], "method": {"structure": "The lowest form found of the neutral, a singlet, from starts that the learned potential OrbMol-v2 proposed. It was relaxed in ωB97X-D3(BJ), in PySCF.", "cross_section": "The binary-encounter-Bethe (BEB) model of Kim and Rudd (Phys. Rev. A 50, 3954), a formula with no fitted constant, on the binding and kinetic energies of Hartree–Fock orbitals from PySCF 2.15.1. Those are in def2-TZVP. The level with the largest share (96%) of the orbital that ωB97X-D3(BJ)'s ion lacks is moved to ωB97M-V's vertical ionisation energy, as is any that lies above that, and the others keep Hartree–Fock's energies, which are often too deep. The rates depend strongly on those levels, so they're rougher than the peak. It's the total over all the ions that a collision gives, but leaves out excitation followed by autoionisation. Orbitals of like energies are listed together. Atoms beyond Ne have that basis uncontracted, and SBKJC core potentials, after Huo and Kim (Chem. Phys. Lett. 319, 576). Ionisation from those cores is left out.", "on_G₀W₀'s_levels": "The same sum, on ωB97X-D3(BJ)'s orbitals in that basis, with their binding energies from PySCF's G₀W₀ (density-fitted, by analytic continuation), and with no level moved. Each estimates a band of the photoelectron spectrum, without spin–orbit coupling, though beyond about 20 eV a real band often breaks up into satellites. Levels that DFT puts deeper than 40 eV only keep DFT's energies, and are marked so. A level's make-up is Löwdin's, in the free atoms' orbitals.", "dipole_and_polarisability": "ωB97M-V without its VV10 term, in PySCF, with all electrons in x2c-TZVPPall and diffuse functions. The polarisability is the electronic part alone, from the dipole in small static fields."}, "checks_against_measurements": ["On 13 measured peak cross sections of main-group molecules (etchants, CO2 and halides of Si, Ga, Ge and Sn), BEB on Hartree–Fock's levels is off by a mean of 1.54 Å² (20.6%), and it misses the limits that were set beforehand (20% in values, 50% in their differences, and 85% of those with the right sign). Its mean signed error is -9.8%, and its largest is 3.71 Å². Its differences between related molecules are 38% off, and 10 of the 11 that are clearly not zero have the right sign. On those 13, BEB on G₀W₀'s levels is off by 22.7%, and misses the limits too. On 7 more (alcohols, oxides of nitrogen and C2H2), which are too few to judge, the two are off by 12.5% and 20.6%, or 16.1% and 19.5% with a rough value for SiMe4.", "The rates, and the cross sections away from the peak, aren't checked.", "On 240 measured photoelectron bands up to 20 eV, of 50 small closed-shell molecules with no metal (matched in order), G₀W₀ is off by a mean of 0.24 eV (1.6%) and at most 1.0 eV, which passes the limit of 3% that was set beforehand. On 58 measured first bands of closed shells, many with heavy atoms, G₀W₀ is off by a mean of 0.15 eV (1.3%) and at most 0.5 eV, which passes the limit of 3% that was set beforehand. Radicals' aren't checked.", "On 16 measured polarisabilities (of hydrides, halides, three metallocenes and OsO4), ωB97M-V is off by a mean of 0.31 Å³ (3.6%), which passes the limit of 6% that was set beforehand, as do its trends. It had no case like this one, so this counts as unchecked."], "vertical_ionisation_energy_eV": {"ωB97M-V": 9.14, "PBE0-D3(BJ)": 8.98, "r²SCAN-D4": 8.89, "B2GP-PLYP-D3(BJ)": 9.12, "CCSD(T)": 9.27}, "Hartree–Fock_orbitals_[binding_eV,kinetic_eV,electrons]": [[9.6, 16.0, 2, "moved to the ionisation energy"], [11.0, 26.9, 2], [12.3, 13.5, 4], [14.0, 17.6, 2], [14.6, 24.7, 6], [14.9, 24.1, 2], [19.6, 8.4, 2], [25.0, 31.7, 4], [304.6, 435.9, 4]], "BEB_cross_section_Å²": {"10 eV": 0.204, "12 eV": 0.8, "15 eV": 2.55, "20 eV": 6.17, "30 eV": 10.7, "50 eV": 13.7, "70 eV": 13.9, "100 eV": 13.0, "200 eV": 9.74, "500 eV": 5.46, "1000 eV": 3.25}, "its_peak": {"eV": 62, "Å²": 14.0}, "BEB_rate_coefficient_for_Maxwellian_electrons_m³_per_s": {"kT = 2 eV": {"value": 4.7e-16, "with_the_methods'_highest_and_lowest_ionisation_energies": [4.4e-16, 5.2e-16]}, "kT = 3 eV": {"value": 3.6e-15, "with_the_methods'_highest_and_lowest_ionisation_energies": [3.5e-15, 3.8e-15]}, "kT = 5 eV": {"value": 2.2e-14, "with_the_methods'_highest_and_lowest_ionisation_energies": [2.2e-14, 2.3e-14]}, "kT = 10 eV": {"value": 1.1e-13, "with_the_methods'_highest_and_lowest_ionisation_energies": [1.1e-13, 1.1e-13]}}, "on_G₀W₀'s_levels": {"G₀W₀_levels_[binding_eV,kinetic_eV,electrons,make-up]": [[9.4, 16.8, 2, "43% Ge 4p"], [10.4, 27.5, 2, "74% C 2p"], [11.8, 13.6, 4, "56% H 1s, 40% Ge 4p"], [13.2, 17.4, 2, "52% C 2p, 25% Al 3s"], [13.9, 25.1, 6, "58% C 2p, 37% H 1s"], [14.2, 24.4, 2, "59% C 2p, 36% H 1s"], [17.8, 8.5, 2, "53% Ge 4s, 35% H 1s"], [22.0, 32.5, 4, "51% C 2s, 38% H 1s"], [278.8, 435.5, 4, "99% C 1s", "DFT's"]], "BEB_cross_section_Å²": {"10 eV": 0.129, "12 eV": 0.839, "15 eV": 3.0, "20 eV": 6.94, "30 eV": 11.8, "50 eV": 14.9, "70 eV": 15.0, "100 eV": 13.9, "200 eV": 10.4, "500 eV": 5.79, "1000 eV": 3.44}, "its_peak": {"eV": 60, "Å²": 15.1}, "BEB_rate_coefficient_for_Maxwellian_electrons_m³_per_s": {"kT = 2 eV": 5e-16, "kT = 3 eV": 4e-15, "kT = 5 eV": 2.5e-14, "kT = 10 eV": 1.2e-13}, "agreement": "Its first level, at 9.40 eV, is 3% above ωB97M-V's vertical ionisation energy. Its peak is 8% above that on Hartree–Fock's levels, and its rate at kT = 3 eV is 10% above theirs."}, "in_ωB97M-V": {"dipole_moment_D": 1.63, "mean_polarisability_Å³": 13.6}, "atoms_in_ωB97X-D3(BJ)_Å": "Al 0.000 0.000 0.000; C 1.190 0.661 -1.398; H 1.503 -0.170 -2.057; H 2.103 1.142 -1.011; H 0.673 1.386 -2.051; C 0.495 0.074 1.886; H 0.401 1.112 2.255; H -0.135 -0.558 2.532; H 1.549 -0.215 2.043; Ge -2.200 -0.912 -0.641; H -3.352 0.032 -0.228; H -2.370 -1.148 -2.156; H -2.509 -2.261 0.045", "run_times": ["ωB97X-D3(BJ) relaxations of a neutral species, with its vibrations, and its single points in four functionals and with spin–orbit coupling, and its ions at that structure, its Hartree–Fock orbitals and its dipole in small fields, in PySCF (13 atoms): 447 s on 4 vCPUs (AMD EPYC).", "ωB97X-D3(BJ) single points of a neutral and its cation, with the neutral's Hartree–Fock orbitals and G0W0 levels, in PySCF (13 atoms): 67 s on 4 vCPUs (Intel Xeon)."]}